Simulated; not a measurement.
{"formula": "SnTe", "space_group": "Cmcm", "property": "band gap", "method": {"name": "HSE06, without phonons or spin–orbit coupling, but for the values that name the coupling", "program": "our DFT code", "known_error": "In our tests on 27 semiconductors to which it gave under 1 eV, HSE06 missed the measured gap by 0.2 eV on average."}, "notes": ["HSE06's band edges were sought on its k-mesh, at points where the ground state's bands lie at or near their edges, and where its own levels pointed to a narrower gap. So a place that symmetry doesn't fix is usually taken from those bands, and is only rough.", "The change that spin–orbit coupling makes to the gap is from HSE06 made self-consistent with it.", "The gap with the coupling is the one to compare with measurement.", "In our tests on 16 gaps under 4 eV, HSE06 with the coupling was 0.2 eV narrower than measured on average, and it can be 1 eV narrower in an ionic crystal.", "Coordinates of k are in the reciprocal axes of the conventional cell."], "caution": "The crystal's structure or ground state is in some doubt; see the notes after the results.", "structure": {"cell": {"a": 4.505, "b": 12.434, "c": 4.523}, "sites": [["Sn", "4c", 0, 0.1296, 0.25], ["Te", "4c", 0, 0.3634, 0.25]], "relaxed_in": "r²SCAN+rVV10", "starting_structure": "a calculated one from the Alexandria database"}, "values": {"band_gap_eV": 0.21, "gap_type": "indirect", "valence_top_at": "near k = (0.39, 0, 0)", "conduction_bottom_at": "near k = (0.17, 1, 0)", "least_direct_gap_eV": 0.86, "least_direct_gap_at": "near k = (0, 0.91, 0.36)", "band_gap_with_spin_orbit_eV": 0.11, "least_direct_gap_with_spin_orbit_eV": 0.68}, "measured": ["Measured on SnTe (phase not stated): band gap 0.3 eV (8e+20 carriers per cm³, 4.2 K, p-type, tunnelling).", "Measured on SnTe (NaCl type, Fm-3m): band gap 0.18 eV (at L).", "Measured on SnTe (NaCl type, Fm-3m): band gap 0.18 eV (300 K).", "Measured on SnTe (Fm-3m): band gap 0.2 eV.", "Measured on SnTe (Fm-3m): band gap 0.18 eV."], "ground_state": {"method": "r²SCAN+rVV10", "program": "our DFT code", "energy_above_hull_meV_per_atom": 26, "band_gap_eV": 0.0, "band_gap_with_spin_orbit_eV": 0.0, "magnetic_order": "none"}, "repeats": [{"of": "relaxation and ground state", "report": ["VASP relaxed SnTe again in r²SCAN+rVV10, from our DFT code's structure but with its own starting spins, with VASP's own PAW files and energies of the elements. Our DFT code's values are in brackets.", "It has space group Cmcm, with a = 4.521 Å (4.505 Å), b = 12.431 Å (12.434 Å), c = 4.524 Å (4.523 Å), and no atom shifted by more than 0.020 Å within the cell.", "Formation energy: −0.267 eV per atom (−0.257).", "Volume: 31.78 Å³ per atom (31.67).", "Gap in HSE06: 0.23 eV (0.21).", "Gap in r²SCAN+rVV10: 0.06 eV (0.00).", "For the gap, VASP ran HSE06 on a coarse k-mesh. Its gap is corrected by the change in our DFT code's from that mesh to the ground state's, which is under 0.01 eV."], "run_times": {"this_calculation": ["The learned potential PET-OMat, finite-difference Hessian to precondition DFT's relaxation, 2 runs (4 atoms): 9 to 12 s each on 4 vCPUs (AMD EPYC).", "Our DFT code, HSE06 single point with band energies (4 atoms, 36 k-points, bands at 3 k-points): 8 s on 16 vCPUs (AMD EPYC)."]}}], "notes_on_the_results": {"notes": ["The remaining notes are on the crystal's structure and ground state.", "The crystal lies 26 meV per atom above another structure of this formula, a measured one (COD 4031692) in space group Fm-3m.", "The ground state's bands, in r²SCAN+rVV10, touch or overlap only slightly, and that functional can close a real gap."]}, "run_times": {"this_property": ["Our DFT code, HSE06 single point with band energies, 5 runs (4 atoms, 144 k-points): from 9 s (bands at 1 k-point) to 19 s (bands at 9 k-points) on 16 vCPUs (AMD EPYC), summing to 78 s.", "Our DFT code, HSE06+SOC single point with band energies, 5 runs (4 atoms, 144 k-points): from 70 s (bands at 1 k-point) to 1.9 min (bands at 10 k-points) on 16 vCPUs (AMD EPYC), summing to 8.4 min.", "Together these used 2.6 vCPU-hours."]}}